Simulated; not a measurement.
{"formula": "NaBaP3O9", "space_group": "P2_12_12_1", "property": "relaxed structure and ground state", "method": {"name": "HSEsol", "program": "dft", "in_general": "The crystal is relaxed with density functional theory in a plane-wave PAW code, using HSEsol, a hybrid of PBEsol with a quarter of exact exchange at short range, with spin. DFT starts from a learned potential's guess (PET-MAD or PET-OMat) where that lies near the starting structure, and from the starting structure too where the guess goes far. A few collinear magnetic orders are tried wherever a moment survives, and the relaxation keeps the starting symmetry unless such an order lowers it. All this is at 0 K, for perfectly ordered crystals, without zero-point energy, spin–orbit coupling, a Hubbard U or long-range dispersion forces. Here r²SCAN relaxes each crystal first and searches its magnetic orders. HSEsol then relaxes it again on a coarser k-mesh, and its energy is corrected to the usual mesh by the change that r²SCAN shows between the two. In HSE06, where we tested it, that leaves an error of about 2 meV per atom in an insulator, and up to 20 in a metal. Where both functionals give a crystal no moments and a gap of over 0.15 eV, and r²SCAN shows that the coarser mesh displaces its structure, that is corrected in the same way.", "caveats": ["HSEsol keeps HSE06's screening length, which HSE06's authors chose partly by its agreement with 13 solids' measured band gaps, and this crystal may have been among them."]}, "structure": {"cell": {"a": 5.778, "b": 11.024, "c": 12.249}, "sites": [["Na", "4a", 0.0996, 0.0254, 0.3639], ["Ba", "4a", 0.0968, 0.3926, 0.4189], ["P", "4a", 0.0881, 0.2978, 0.6846], ["P", "4a", 0.1037, 0.6495, 0.6454], ["P", "4a", 0.1124, 0.9113, 0.6291], ["O", "4a", 0.0072, 0.0594, 0.9266], ["O", "4a", 0.0136, 0.9954, 0.547], ["O", "4a", 0.0822, 0.1791, 0.7587], ["O", "4a", 0.0792, 0.4008, 0.7756], ["O", "4a", 0.1102, 0.7768, 0.5821], ["O", "4a", 0.1229, 0.8021, 0.8854], ["O", "4a", 0.1616, 0.0586, 0.1789], ["O", "4a", 0.1702, 0.3764, 0.1971], ["O", "4a", 0.1875, 0.6954, 0.1263]], "relaxed_in": "HSEsol", "starting_structure": "a measured one from the Crystallography Open Database", "before_relaxation": {"space_group": "P2_12_12_1", "cell": {"a": 5.785, "b": 11.055, "c": 12.278}, "sites": [["Na", "4a", 0.1016, 0.0236, 0.3643], ["Ba", "4a", 0.0985, 0.392, 0.4193], ["P", "4a", 0.0905, 0.2992, 0.6863], ["P", "4a", 0.1043, 0.6526, 0.6424], ["P", "4a", 0.1152, 0.9134, 0.629], ["O", "4a", 0.0069, 0.0623, 0.9303], ["O", "4a", 0.0216, 0.9992, 0.5478], ["O", "4a", 0.0799, 0.1804, 0.7622], ["O", "4a", 0.085, 0.4043, 0.7769], ["O", "4a", 0.1114, 0.7794, 0.5791], ["O", "4a", 0.1168, 0.8027, 0.8846], ["O", "4a", 0.1548, 0.0595, 0.1807], ["O", "4a", 0.1622, 0.3703, 0.1937], ["O", "4a", 0.18, 0.6929, 0.1306]]}}, "values": {"volume_Å3_per_atom": 13.93, "density_g_per_cm3": 3.38, "formation_energy_eV_per_atom": -2.611, "band_gap_eV": 7.49, "least_direct_gap_eV": 7.49, "magnetic_order": "none"}, "measured": ["Measured at an unlisted temperature: a = 5.785 Å, b = 11.055 Å and c = 12.278 Å (Martin and Mitschler, Acta Crystallographica B 28, 2348, 1972; COD 2107409). The relaxed volume is 0.6% smaller. In the measured cell, the relaxed fractional coordinates put every atom within 0.10 Å of its measured place."], "notes_on_the_results": {"notes": ["Relaxed NaBaP₃O₉: space group P2_12_12_1, 56 atoms in the primitive cell, 13.93 Å³ per atom, 3.38 g/cm³", "Neighbours: Na has 6 O at 2.32 to 2.57 Å [NaO₆ octahedron, uneven bonds, angles 71 to 115°; 1 more O at 3.18 Å]. Ba has 8 O at 2.65 to 2.99 Å [1 more O at 3.43 Å]. P1, P2 and P3 have 4 O at 1.48 to 1.62 Å. O1, O2, O7 and O8 have 1 P at 1.48 Å, 1 Na at 2.32 to 2.57 Å and 1 Ba at 2.65 to 2.76 Å. O3, O4 and O5 have 2 P at 1.59 to 1.62 Å (125 to 130° apart). O6 and O9 have 1 P at 1.48 to 1.49 Å, 1 Na at 2.50 to 2.51 Å and 2 Ba at 2.72 to 2.99 Å. The shortest Na–Ba distance is 3.93 Å.", "Formation energy: −2.611 eV per atom, from bcc Na (space group Im-3m), bcc Ba (space group Im-3m), black P (space group Cmce; measured enthalpies usually start from red P or else from white P, which lies higher) and O₂ molecules.", "Magnetism: no moments.", "r²SCAN had relaxed the crystal to 14.08 Å³ per atom.", "Band gap (HSEsol): 7.49 eV, direct, at Γ. On this structure r²SCAN's gap is 6.43 eV, and direct."]}, "run_times": {"this_calculation": ["The learned potential PET-MAD, first guess at the structure, which DFT may not use (56 atoms): 19 s on 4 vCPUs (AMD EPYC).", "r²SCAN single point, 3 runs (56 atoms): from 25 s (12 k-points, spin-polarised) to 54 s (60 k-points) on 16 vCPUs (AMD EPYC), summing to 1.8 min.", "r²SCAN single point (56 atoms, 4 k-points): 19 s on 4 vCPUs (Intel Xeon).", "r²SCAN relaxation (56 atoms, 12 k-points, 7 steps): 28 s on 16 vCPUs (AMD EPYC).", "HSEsol relaxation (56 atoms, 4 k-points, 9 steps): 14 min on 16 vCPUs (AMD EPYC).", "r²SCAN single point with band energies, 2 runs (56 atoms, 12 k-points): 18 s (bands at 10 k-points) and 1.7 min (bands at 50 k-points) on 16 vCPUs.", "HSEsol single point with band energies (56 atoms, 8 k-points, bands at 1 k-point): 3.0 min on 32 vCPUs (AMD EPYC).", "Together these used 6.6 vCPU-hours."]}}